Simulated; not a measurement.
{"material": "Im-3m Mo(110) on Pm-3m TiTc(110)", "family": "joints between two conductors", "design": {"substrate": "TiTc", "film": "Mo", "fit": 1}, "method": "One abrupt interface between two stoichiometric slabs in vacuum, at 0 K, with the film strained to the substrate. Indices are on the axes of each space group's standard setting. Each crystal was relaxed beforehand in r²SCAN+rVV10 in VASP. The learned potential PET-MAD ranked its faces and endings, and with D3 chose the arrangement, and but for magnetic metals and some other magnets set the film's thinning and inner displacements and each slab's far face, which DFT holds as they are. r²SCAN+rVV10 in our DFT code (PAW, 480 eV, dipole correction) relaxed up to 6 Å on each side of the interface, and the same atoms of each slab alone, for up to three pairs of endings. The values are those of the pair with the highest work of separation less the cost of its two cuts, which is the potential's less what the bare slabs gain in DFT.", "check_against_measurements": {"summary": "The works were compared with published values for 30 pairs. The 6 pairs of solid elements, whose values rest on estimated surface energies, were 0.27 J/m² off (root mean square), but the 24 of a metal on a carbide, nitride or boride, mostly measured as liquid drops and then raised by 28% (the median by which the solid metals' calculated surface energies exceed their liquids' measured surface tensions), were 1.3 J/m² too high on average, and their differences hardly beat predicting none (1.15 against 1.26 J/m²). The work functions of 41 faces, nearly all of elements, were 0.31 eV off, and 0.11 eV too low on average. Works between other compounds, and the distance, are unchecked. About a fifth of the library was added after this comparison: most of its magnets, ordered alloys and semimetals, every crystal of over 24 atoms, and those with Pr, Nd or a noble gas.", "properties": {"work of separation": {"bar": "missed, with an error in a change of 1.18 J/m², against a bar of 0.45 and 1.44 for predicting no change", "least_change_taken_as_resolved": "1.45 J/m²"}, "contact potential": {"bar": "missed, with an error in a change of 0.41 eV, against a bar of 0.30 and 0.82 for predicting no change", "least_change_taken_as_resolved": "0.45 eV"}}}, "warnings": ["Nothing tests how far the two crystals would react in time, or whether this interface could be grown. Other faces, endings or oxygen contents can give very different values."], "substrate": {"formula": "TiTc", "space_group": "Pm-3m", "lattice_lengths_A": [3.088, 3.088, 3.088], "face": "(110)", "cells_in_the_ending": 1, "outer_planes_before_relaxing": "TiTc, TiTc at 2.2 Å", "on_the_relaxed_bare_face": "each element's outermost atom lies at a depth of 0.0 Å for Tc and 0.1 Å for Ti", "bare_work_function_eV": 4.64}, "film": {"formula": "Mo", "space_group": "Im-3m", "lattice_lengths_A": [3.149, 3.149, 3.149], "face": "(110)", "cells_in_the_ending": 1, "outer_planes_before_relaxing": "Mo, Mo at 2.2 Å", "note": "The lattice lengths are the unstrained crystal's, and the bare levels the strained film's.", "bare_work_function_eV": 4.74}, "fit": "2 cells of Mo(110) on 1 of TiTc(110), with [001] along [001], in 13.5 Å² and 24 atoms; the film is strained by −1.9% and −1.9% in the plane and +1.4% along its normal", "values": {"work_of_separation_J_per_m2": 6.57, "shortest_distance_across_A": 2.63, "contact_potential_eV": 0.11}, "standard_errors": {}, "definitions": {"work_of_separation_J_per_m2": "The energy to part the interface into two relaxed slabs, with the film still strained.", "shortest_distance_across_A": "The shortest distance between an atom of the substrate and one of the film.", "contact_potential_eV": "The film's work function less the substrate's, on the bare faces that join."}, "search": ["the learned potential PET-MAD, with D3's dispersion, relaxed 32 placings, and has a work of separation of 6.95 J/m² for this one", "TiTc ends, before relaxing and in one cell of its face, in TiTc, TiTc at 2.2 Å"], "other_endings": [], "bonding": "shortest distance across 2.63 Å (Mo–Tc, the film's atom first); contacts within 1.17 times their covalent radii and 0.7 Å of both atoms' shortest: Mo–Tc 29.7 per nm² at 2.63–3.11 Å, Mo–Ti 29.7 per nm² at 2.79–3.13 Å", "structure": {"cell_A": [[3.088, 0.0, 0.0], [0.0, 4.367, 0.0], [0.0, 0.0, 38.4]], "symbols": "Ti Tc Ti Tc Ti Tc Ti Tc Ti Tc Ti Tc Mo Mo Mo Mo Mo Mo Mo Mo Mo Mo Mo Mo", "substrate_atoms": 12, "positions_from_the_learned_potential_A": [[0.0, 2.18, 7.14], [1.55, 4.37, 7.08], [0.0, 4.37, 9.23], [1.55, 2.18, 9.21], [3.09, 2.18, 11.39], [1.54, 4.37, 11.39], [3.08, 0.0, 13.56], [1.54, 2.18, 13.56], [3.08, 2.19, 15.71], [1.54, 0.0, 15.73], [3.08, 0.01, 17.86], [1.54, 2.19, 17.96], [3.08, 0.0, 31.32], [1.54, 0.01, 29.14], [3.08, 0.01, 26.89], [1.54, 0.01, 24.65], [3.08, 0.01, 22.37], [1.54, 0.01, 20.2], [1.54, 2.19, 31.32], [3.08, 2.19, 29.14], [1.54, 2.19, 26.89], [3.08, 2.19, 24.63], [1.54, 2.19, 22.4], [3.08, 2.19, 20.1]], "relaxed_positions_A": [[0.0, 2.18, 7.14], [1.55, 4.37, 7.08], [0.0, 4.37, 9.23], [1.55, 2.18, 9.21], [3.09, 2.18, 11.39], [1.54, 4.37, 11.39], [3.09, 0.0, 13.56], [1.54, 2.18, 13.55], [3.09, 2.18, 15.72], [1.54, 0.0, 15.75], [3.08, 0.0, 17.87], [1.54, 2.19, 17.98], [3.09, 0.0, 31.33], [1.54, 0.0, 29.15], [3.08, 0.0, 26.9], [1.54, 0.0, 24.67], [3.08, 0.0, 22.39], [1.54, 0.0, 20.19], [1.54, 2.18, 31.33], [3.09, 2.19, 29.15], [1.54, 2.19, 26.9], [3.08, 2.19, 24.64], [1.54, 2.19, 22.42], [3.08, 2.19, 20.11]], "largest_force_eV_per_A": 0.037}, "run_times": ["structure search with the learned potential PET-MAD and D3 (24 atoms): 68 s on 16 vCPUs (AMD EPYC).", "r²SCAN+rVV10 relaxation of a slab in our DFT code, 3 runs (12 to 24 atoms): 27 to 41 s each on 16 vCPUs (AMD EPYC).", "r²SCAN+rVV10 single point of a slab in our DFT code, 3 runs (12 to 24 atoms): 10 to 40 s each on 16 vCPUs (AMD EPYC)."]}